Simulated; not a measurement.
{"fragment": "CH3CHNH", "formula": "C2H5N", "face": "Pt(111)", "about": "Part of a network of reactions for the thermal atomic layer deposition of Pt on itself. The slab was cut from the crystal at rev-vdW-DF2's lattice (a = 3.954 Å), and is 6.8 Å thick, with its lowest 50% of atoms held. In rev-vdW-DF2's tests of this slab with Cl, CO and an adatom, a finer k-mesh than the energies' moved an energy of adsorption by up to 0.02 eV (1.5%), a wider cell (where the site was the same) by 0.03 eV (1.7%), and more held layers by 0.04 eV (2.7%), where the percentages are of those energies' mean size.", "method": "Plane-wave PAW DFT. rev-vdW-DF2 made the structures and vibrations, from starts that learned potentials proposed, and r²SCAN+rVV10, optB88-vdW and RPBE are single points on those structures. optB88-vdW is close kin to rev-vdW-DF2, so their agreement shows little, and RPBE has no dispersion, so it binds large fragments too weakly. A star marks what is adsorbed. Each fragment is alone in its cell on a clean face, where a film that grows is crowded and rough. Energies are electronic, with no zero-point energy unless they say so. The slab is Pt76, with its lowest 38 atoms held, in a cell of 1.29 nm² by 25 Å, with a dipole correction. Its k-mesh is 2×2 shifted for structures and 3×3 shifted for energies, which are extrapolated from a Gaussian smearing of 0.2 eV. Each energy had a search for lower electronic states. rev-vdW-DF2's also tested for a magnet, and the other methods have spin only where it found one. Free molecules and solids were relaxed in rev-vdW-DF2 too, in cells and meshes of their own, and each method has one cutoff for them and the slab. Atoms count as bonded within 1.22 times the sum of their covalent radii plus 0.1 Å, and hollows of different stacking aren't told apart. Wavenumbers are with the slab held still, so by the reduced mass the stretch of a bond to one of its atoms is too low, by up to about half where that atom is much the lighter.", "search": "The learned potential PET-MAD relaxed 112 starts, which were made by docking it at random sites. It then tried 64 changes to the lowest. Another learned potential relaxed 144 more starts. DFT relaxed 5 of the proposed structures.", "known_errors": ["Against 9 binding energies of H, O and small molecules on Ru, Rh and Ir, derived from measurements, the mean absolute error was 0.33 eV (29% of the mean size) in rev-vdW-DF2, 0.49 (43%) in r²SCAN+rVV10, 0.33 (29%) in optB88-vdW and 0.29 (25%) in RPBE. In rev-vdW-DF2, all of them were too strong. RPBE's error is mostly that of NH₃ and two alkanes, which it binds too weakly or not at all. In rev-vdW-DF2, 7 differences between them of over 0.2 eV (0.61 on average) were 25% off, and 100% had the right sign. So rev-vdW-DF2 missed our pass mark (0.2 eV and 25%, with differences under 50% off and 85% right in sign). Trends between faces are barely tested. No measured case had a halogen, a precursor or a large ligand, or was on Mo or a compound.", "A random 75 early fragments were searched again, about three times as hard and from another seed. In rev-vdW-DF2 that found a state over 0.1 eV lower (3% of a mean formation energy) in 6 of them, by at most 0.8 eV. The larger ones among them had had about 50 to 65 starts on PET-MAD, where later ones have 112."], "adsorption_energy_eV": {"reaction": "CH3CHNH(g) → CH3CHNH*", "rev-vdW-DF2": -1.49, "r²SCAN+rVV10": -1.85, "optB88-vdW": -1.41, "RPBE": -0.33, "range": "1.52 eV, 120% of their mean size (0.44 eV without RPBE)", "signs": "agree"}, "formation_energy_eV": {"reaction": "2 CH4(g) + NH3(g) → CH3CHNH* + 3 H2(g)", "rev-vdW-DF2": 1.23, "r²SCAN+rVV10": 1.21, "optB88-vdW": 1.26, "RPBE": 2.58, "range": "1.37 eV, 87% of their mean size (0.05 eV without RPBE)", "signs": "agree"}, "desorption": {"about": "Whole, by detailed balance with an ideal gas, assuming that every collision sticks with no barrier, on 15 sites a nm². It may react sooner. The adsorbate's atoms vibrate harmonically on a rigid slab, with imaginary modes and those under 50 cm⁻¹ raised to that, which understates the entropy of what is loosely bound.", "°C": [200, 300, 400], "rev-vdW-DF2_zero_point_change_on_adsorbing_eV": 0.06, "free_energy_of_adsorption_at_10_Pa_eV": {"rev-vdW-DF2": [-0.08, 0.2, 0.48], "r²SCAN+rVV10": [-0.44, -0.15, 0.13], "optB88-vdW": [0.0, 0.28, 0.57]}, "log10_rate_constant_per_s": {"rev-vdW-DF2": [3.2, 5.8, 7.6], "r²SCAN+rVV10": [-0.6, 2.7, 5.0], "optB88-vdW": [4.1, 6.5, 8.2], "range": [4.7, 3.8, 3.2]}, "unbound_at_this_structure_or_too_weakly_bound_for_a_rate_in": ["RPBE"]}, "in_rev-vdW-DF2": {"bonded": "C to 1 Pt; N to 2 Pt", "bonds_to_the_slab_Å": {"C5–Pt(s)": [2.08], "N7–Pt(s)": [2.08, 2.09]}, "own_bonds_Å": {"C1–H2": 1.1, "C1–H3": 1.1, "C1–H4": 1.11, "C1–C5": 1.51, "C5–H6": 1.1, "C5–N7": 1.46, "N7–H8": 1.03}, "bader_charge_e": -0.1, "bader_charges_e": {"C1": 0.02, "H2": 0.03, "H3": 0.03, "H4": 0.01, "C5": 0.27, "H6": 0.05, "N7": -0.9, "H8": 0.39}, "work_function_eV": {"clean": 5.95, "with_it": 5.21}, "d_band_centre_of_the_bonded_atoms_when_clean_eV": -2.18, "largest_move_of_a_slab_atom_Å": 0.15, "wavenumbers_cm-1": "116 165 220 269 309 430 521 562 718 868 909 1005 1059 1082 1189 1284 1344 1411 1413 2896 2923 2961 3021 3313", "poses_and_their_eV_above_it_on_the_structures_mesh": [["N to 1 Pt", 0.0], ["C to 1 Pt; N to 2 Pt", 0.0], ["N to 1 Pt", 0.03], ["C to 1 Pt; N to 1 Pt", 0.26]], "structure_Å": "C1 0.00 0.00 2.93; H2 1.00 -0.19 2.52; H3 -0.48 -0.96 3.16; H4 0.12 0.55 3.88; C5 -0.86 0.80 1.98; H6 -1.87 0.96 2.39; N7 -0.29 2.07 1.56; H8 0.02 2.70 2.32; Pt(s) -1.16 -0.02 0.09; Pt(s) -1.44 2.96 0.08; Pt(s) 1.17 1.81 0.09"}, "run_times": ["a search for a fragment's poses with the learned potential PET-MAD (84 atoms): 382 s on 16 vCPUs (AMD EPYC).", "relaxations with a learned potential, and not DFT (84 atoms): 18 s on one shared H100.", "rev-vdW-DF2 relaxation of a slab, 6 runs (76 to 84 atoms): 85 to 452 s each on 16 vCPUs (AMD EPYC, Intel Xeon).", "rev-vdW-DF2 single point on a slab, with a search for lower electronic states, 4 runs (76 to 84 atoms): 26 to 683 s each on 16 vCPUs (AMD EPYC).", "r²SCAN+rVV10 single point on a slab, with a search for lower electronic states, 2 runs (76 to 84 atoms): 201 to 578 s each on 16 vCPUs (AMD EPYC, Intel Xeon).", "optB88-vdW single point on a slab, with a search for lower electronic states, 2 runs (76 to 84 atoms): 105 to 106 s each on 16 vCPUs (AMD EPYC).", "RPBE single point on a slab, with a search for lower electronic states, 2 runs (76 to 84 atoms): 88 to 102 s each on 16 vCPUs (AMD EPYC, Intel Xeon).", "rev-vdW-DF2 force constants of an adsorbate by finite differences in the DFT code, 2 runs (84 atoms): 630 to 808 s each on 16 vCPUs (AMD EPYC)."]}